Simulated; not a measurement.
{"formula": "CaScAuZn", "space_group": "P4mm", "property": "orbital make-up of the electronic states", "method": {"name": "r²SCAN, with Löwdin's projections of the states", "program": "our DFT code", "known_error": "In our tests on 61 crystals, our DFT code and VASP agreed within 0.05 eV on a centre and 1 point on a share nine times in ten, but another choice of orbitals often changes a share by 10 to 60% of itself, and typically moves a centre by 0.1 eV, or by 0.3 for an early metal's d and 0.7 for a metal's p."}, "notes": ["Our DFT code projects the states on free atoms' orbitals, made orthogonal by Löwdin's method, and our own script averages over energy, so counts and shares are approximate.", "A shell's centre is the mean energy of the middle 80% of its filled states, over all its element's atoms, and its marks are the means around their 10% and 90% points. Its count includes its share of the bonds, so a formally empty shell has one too.", "In our tests against measurement (in arXiv:1505.05245 and arXiv:2007.11150), r²SCAN put the d states of Zn and Cd 1.6 to 3.2 eV too high.", "Energies are from the Fermi level, and states are counted down to −12 eV, or −17 for Sc 3d and Zn 3d. A shell may have gaps between its marks, so its centre is a mean and needn't be a level. Weight in a distant band can pull a mark far out, and the centre too.", "Densities of states are of both spins, and are converged to about 5%, except beside narrow peaks and in dips. Those at the Fermi level are averaged over about 0.1 eV, so beside a steep edge they take in its tail.", "The rest of the states lies in shells that aren't named, such as most elements' outer s, or in no orbital, as between the atoms. Most metals' empty p shells aren't projected on, so their neighbours' counts and shares take in part of that weight.", "The empty d shell of Ca is projected on for the shares, and not for the counts.", "The d shells of Ca and Sc are wide enough to take in part of the neighbours' states, so their weight in the filled states and at the Fermi level can be too high.", "These states are calculated without spin–orbit coupling, which would split Au 5d."], "values": {"filled_shells": {"Sc 3d": {"electrons_per_atom": 2.1, "centre_eV": -1.93, "lower_mark_eV": -5.4, "upper_mark_eV": -0.2}, "Au 5d": {"electrons_per_atom": 9.7, "centre_eV": -5.02, "lower_mark_eV": -5.6, "upper_mark_eV": -4.1}, "Zn 3d": {"electrons_per_atom": 10.0, "centre_eV": -7.25, "lower_mark_eV": -7.3, "upper_mark_eV": -7.1}}, "states_at_the_fermi_level_per_eV_per_atom": 0.57, "mean_states_per_eV_per_atom_in_ranges_from_the_fermi_level": {"−1.5 to 0 eV": 0.55, "−0.3 to 0 eV": 0.62, "0 to 0.3 eV": 0.54, "0 to 1.5 eV": 0.67}, "shares_at_the_fermi_level_percent": {"Sc 3d": 37, "Ca 3d": 22, "Au 5d": 3, "the rest": 38}, "states_at_the_fermi_level_per_eV_per_atom_of_its_element": {"Ca 3d": 0.49, "Sc 3d": 0.84, "Au 5d": 0.06, "Zn 3d": 0.01}}, "structure": {"cell": {"a": 3.477, "c": 7.04}, "sites": [["Ca", "1a", 0, 0, 0], ["Sc", "1a", 0, 0, 0.5039], ["Au", "1b", 0.5, 0.5, 0.7095], ["Zn", "1b", 0.5, 0.5, 0.2903]], "relaxed_in": "r²SCAN", "starting_structure": "a calculated one from the Alexandria database"}, "ground_state": {"method": "r²SCAN", "program": "our DFT code", "energy_above_hull_meV_per_atom": 46, "magnetic_order": "none"}, "notes_on_the_results": {"notes": ["Within 1.5 eV of the Fermi level the density of states, per eV and atom and averaged over about 0.1 eV, is highest (1.30) at +1.25 eV. Within 1.5 eV of the Fermi level it is lowest (0.26) at the lower end of that range."]}, "run_times": {"this_property": ["Our DFT code, r²SCAN single point with density of states, 2 runs (4 atoms, 500 k-points, 3,610-point k-mesh for the density of states): 28 to 29 s each on 4 vCPUs (AMD EPYC).", "Of these, the runs added for the analysis of the shells (methods run: r²SCAN) used 1.9 vCPU-minutes.", "Of these, the runs added for the analysis of the Fermi level (methods run: r²SCAN) used 1.9 vCPU-minutes.", "A calculation may also rest on runs that weren't added for it."]}}